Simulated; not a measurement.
{"formula": "Bi2Ge3S6", "space_group": "C2/m", "property": "phonon spectrum", "method": {"name": "harmonic phonons by finite displacements in r²SCAN", "program": "Our DFT code for the forces and phonopy 4.13 for the interpolation, with our own scripts for the force constants and sums", "known_error": "In our tests of r²SCAN, 11 of 136 crystals with a measured structure had an imaginary mode, and in 7 crystals whose lowest mode was at 20i to 73i cm⁻¹, VASP's lay within 9 cm⁻¹ of it."}, "notes": ["The force constants are from frozen waves at 6 distinct wavevectors, on a superlattice that is at least 7 Å across.", "The LO–TO splitting is from Born charges and ε∞ found by perturbation theory in our DFT code with r²SCAN.", "The optical frequencies at Γ are without the shift of the longitudinal modes.", "The zone's boundary is listed only where a wave doubles the cell.", "The dispersion's lines are in the reciprocal axes of the conventional cell, and run from Γ up to the wave that doubles the primitive cell. A point with * is interpolated, which is least sure for the lowest branches, and can make a real mode imaginary. At ζ = 0 the longitudinal modes have their shift for that direction. On a superlattice under 10 Å across, a low mode with * can be off by half or more, as one was in our test of HfVGe.", "A negative frequency is an imaginary one.", "Wavevectors q are in the reciprocal axes of the conventional cell.", "The vibrations are calculated without spin–orbit coupling, which can shift them with such heavy atoms.", "The remaining notes are on the crystal's structure and ground state.", "The ground state's two gaps alone don't show whether spin–orbit coupling has inverted the bands.", "Without spin–orbit coupling, the gap in r²SCAN of a compound of Pb, Bi or Po can be far wider than the real one, as it is in PbTe and Bi₂Te₃.", "With spin–orbit coupling a gap in r²SCAN is usually too narrow, unless the bands are inverted, so it needn't be nearer the real one than the gap without."], "caution": "Some of these results are doubtful; see the notes after them.", "structure": {"cell": {"a": 13.635, "b": 3.889, "c": 20.091, "beta": 91.48}, "sites": [["Bi", "4i", 0.1112, 0, 0.3773], ["Bi", "4i", 0.3577, 0, 0.0502], ["Ge", "4i", 0.0734, 0, 0.1273], ["Ge", "4i", 0.2113, 0, 0.7411], ["Ge", "4i", 0.3851, 0, 0.4411], ["S", "2a", 0, 0, 0], ["S", "2c", 0, 0, 0.5], ["S", "4i", 0.1702, 0, 0.2505], ["S", "4i", 0.2244, 0, 0.6186], ["S", "4i", 0.2635, 0, 0.9087], ["S", "4i", 0.4813, 0, 0.343], ["S", "4i", 0.4697, 0, 0.1617]], "relaxed_in": "r²SCAN", "starting_structure": "a guess, made by putting other elements into another crystal's structure, and relaxing or resizing it with learned potentials"}, "values": {"has_imaginary_modes": true, "most_imaginary_frequency_cm-1": -92, "most_imaginary_at": "q = (1/2, 1/2, 0)", "highest_frequency_cm-1": 300, "optical_frequencies_at_gamma_cm-1": [-78, -27, 16, 20, 22, 24, 34, 44, 45, 48, 51, 55, 56, 60, 64, 64, 66, 68, 68, 81, 84, 92, 93, 94, 104, 107, 119, 119, 119, 136, 136, 140, 147, 148, 155, 163, 166, 172, 175, 175, 177, 191, 202, 221, 222, 225, 230, 232, 234, 236, 246, 246, 251, 260, 261, 264, 266, 268, 271, 289, 292, 295, 296], "highest_longitudinal_frequency_at_gamma_cm-1": 298, "frequencies_at_zone_boundary_cm-1": {"q = (1/2, 1/2, 0)": [-92, -63, 37, 40, 44, 49, 50, 51, 53, 54, 59, 61, 64, 66, 81, 83, 83, 85, 88, 93, 99, 102, 103, 108, 110, 111, 113, 115, 116, 121, 123, 130, 134, 142, 144, 157, 159, 163, 171, 177, 180, 188, 191, 197, 198, 201, 206, 208, 211, 221, 226, 237, 238, 239, 240, 242, 244, 246, 249, 255, 259, 265, 272, 281, 285, 287], "q = (1/2, 1/2, 1/2)": [-89, -63, 37, 43, 45, 49, 50, 50, 53, 54, 60, 62, 63, 67, 82, 82, 84, 85, 91, 91, 98, 101, 106, 106, 109, 110, 115, 115, 118, 121, 123, 128, 133, 143, 144, 156, 160, 166, 169, 176, 177, 189, 195, 195, 197, 202, 206, 209, 213, 216, 226, 236, 237, 239, 240, 242, 244, 246, 251, 254, 259, 265, 273, 280, 284, 287], "q = (1, 0, 0)": [-80, -56, -16, 26, 30, 32, 41, 42, 43, 45, 46, 47, 47, 50, 55, 57, 59, 62, 62, 63, 64, 66, 81, 85, 94, 97, 108, 110, 113, 115, 129, 132, 133, 136, 146, 147, 147, 169, 171, 172, 173, 179, 183, 190, 203, 210, 211, 225, 226, 227, 230, 237, 245, 246, 248, 254, 257, 264, 270, 274, 274, 280, 285, 288, 297, 299], "q = (1, 0, 1/2)": [-80, -38, 23, 27, 28, 30, 36, 41, 41, 42, 46, 47, 50, 54, 57, 57, 60, 60, 61, 64, 64, 65, 82, 86, 93, 97, 108, 112, 113, 115, 128, 129, 135, 140, 141, 147, 153, 169, 171, 173, 173, 176, 179, 190, 204, 210, 210, 225, 226, 227, 234, 234, 245, 247, 248, 254, 256, 265, 270, 271, 277, 279, 286, 287, 297, 300], "q = (0, 0, 1/2)": [-78, 9, 12, 13, 14, 14, 21, 25, 26, 33, 39, 50, 50, 53, 53, 61, 61, 63, 67, 67, 69, 76, 83, 84, 92, 95, 97, 103, 110, 119, 119, 132, 134, 140, 144, 146, 149, 158, 159, 167, 172, 174, 176, 177, 202, 215, 223, 225, 230, 232, 233, 234, 240, 243, 251, 251, 262, 263, 264, 266, 269, 275, 292, 295, 295, 296]}, "dispersion_cm-1": {"(ζ, 0, 0)": {"ζ = 0": [-78, -23, 0, 0, 0, 16, 20, 22, 24, 37, 44, 48, 51, 55, 56, 60, 61, 64, 64, 66, 68, 81, 81, 88, 92, 93, 95, 104, 111, 119, 119, 134, 136, 140, 145, 147, 148, 155, 166, 172, 173, 175, 175, 177, 202, 211, 222, 225, 230, 232, 233, 234, 243, 246, 249, 252, 261, 264, 266, 268, 270, 274, 291, 292, 296, 297], "ζ = 1/2*": [-78, -22, 16, 18, 29, 30, 30, 36, 37, 39, 43, 46, 49, 51, 52, 53, 59, 59, 63, 65, 66, 72, 77, 87, 93, 98, 101, 104, 112, 123, 127, 127, 138, 139, 142, 146, 155, 156, 170, 174, 176, 178, 183, 187, 199, 203, 210, 223, 227, 228, 231, 237, 246, 248, 252, 253, 257, 264, 268, 271, 274, 278, 286, 290, 296, 300], "ζ = 1": [-80, -56, -16, 26, 30, 32, 41, 42, 43, 45, 46, 47, 47, 50, 55, 57, 59, 62, 62, 63, 64, 66, 81, 85, 94, 97, 108, 110, 113, 115, 129, 132, 133, 136, 146, 147, 147, 169, 171, 172, 173, 179, 183, 190, 203, 210, 211, 225, 226, 227, 230, 237, 245, 246, 248, 254, 257, 264, 270, 274, 274, 280, 285, 288, 297, 299]}, "(0, ζ, 0)": {"ζ = 0": [-40, -27, 0, 0, 0, 16, 20, 22, 24, 34, 44, 45, 48, 51, 55, 56, 61, 64, 66, 66, 68, 68, 81, 84, 93, 94, 99, 104, 107, 119, 119, 136, 136, 140, 147, 148, 155, 163, 166, 168, 173, 175, 177, 191, 202, 221, 222, 224, 228, 232, 234, 236, 246, 246, 251, 258, 260, 261, 264, 266, 268, 271, 289, 292, 295, 296], "ζ = 1/2*": [-90, -64, 29, 43, 45, 49, 50, 52, 52, 54, 58, 60, 65, 66, 80, 81, 83, 85, 92, 96, 100, 103, 104, 106, 107, 110, 115, 118, 118, 119, 124, 127, 135, 136, 151, 152, 161, 165, 174, 179, 181, 185, 190, 191, 200, 201, 207, 208, 209, 216, 228, 232, 237, 238, 242, 242, 243, 246, 255, 255, 257, 266, 273, 282, 284, 286], "ζ = 1": [-80, -56, -16, 26, 30, 32, 41, 42, 43, 45, 46, 47, 47, 50, 55, 57, 59, 62, 62, 63, 64, 66, 81, 85, 94, 97, 108, 110, 113, 115, 129, 132, 133, 136, 146, 147, 147, 169, 171, 172, 173, 179, 183, 190, 203, 210, 211, 225, 226, 227, 230, 237, 245, 246, 248, 254, 257, 264, 270, 274, 274, 280, 285, 288, 297, 299]}, "(0, 0, ζ)": {"ζ = 0": [-78, 0, 0, 0, 7, 18, 20, 22, 24, 35, 44, 48, 51, 55, 56, 60, 64, 64, 64, 66, 68, 79, 81, 86, 92, 93, 98, 104, 108, 119, 119, 132, 136, 140, 144, 147, 148, 155, 165, 166, 172, 175, 175, 177, 202, 215, 222, 225, 230, 232, 234, 234, 240, 246, 247, 252, 261, 264, 264, 266, 268, 275, 292, 295, 295, 296], "ζ = 1/4*": [-78, 7, 7, 8, 16, 17, 18, 21, 25, 34, 43, 49, 50, 54, 54, 61, 61, 63, 66, 67, 68, 77, 82, 85, 92, 94, 98, 103, 109, 119, 119, 132, 135, 140, 144, 146, 149, 156, 162, 167, 172, 174, 176, 177, 202, 215, 223, 225, 230, 232, 233, 234, 240, 244, 249, 252, 262, 264, 264, 266, 268, 275, 292, 295, 295, 296], "ζ = 1/2": [-78, 9, 12, 13, 14, 14, 21, 25, 26, 33, 39, 50, 50, 53, 53, 61, 61, 63, 67, 67, 69, 76, 83, 84, 92, 95, 97, 103, 110, 119, 119, 132, 134, 140, 144, 146, 149, 158, 159, 167, 172, 174, 176, 177, 202, 215, 223, 225, 230, 232, 233, 234, 240, 243, 251, 251, 262, 263, 264, 266, 269, 275, 292, 295, 295, 296]}}, "density_of_states": {"bin_width_cm-1": 20, "percent_of_modes": [1, 5, 11, 8, 9, 8, 6, 3, 6, 8, 6, 7, 9, 5, 4], "percent_imaginary": 2.8}, "mean_frequency_cm-1": null, "zero_point_energy_meV_per_atom": null, "vibrational_entropy_J_per_K_mol_atoms": null, "isochoric_heat_capacity_J_per_K_mol_atoms": null}, "ground_state": {"method": "r²SCAN", "program": "our DFT code", "energy_above_hull_meV_per_atom": 99, "magnetic_order": "none"}, "notes_on_the_results": {"notes": ["There are imaginary modes at 6 of the 6 wavevectors that were calculated. The lowest calculated mode is 92i cm⁻¹ at q = (1/2, 1/2, 0). It has 66% of its kinetic energy on Ge and 33% on S. So the crystal would distort at 0 K, unless zero-point motion prevents it. Heat can make such a structure stable, which harmonic phonons can't show.", "The sums over the modes don't count as values, since they need every mode to be real. With every imaginary mode, which is 2.8% of all, taken as a real one of the same size, the sums over the zone give a mean frequency of 148 cm⁻¹, a zero-point energy of 27.5 meV per atom, and at 298 K an entropy of 39.2 and a heat capacity of 23.6 J/(K·mol of atoms)."]}, "run_times": {"this_property": ["Our DFT code, r²SCAN single point, 186 runs: from 31 s (22 atoms, 128 k-points) to 3.4 min (44 atoms, 64 k-points) on 16 vCPUs (AMD EPYC), summing to 5.2 h.", "Our DFT code, r²SCAN DFPT permittivity and Born charges with their ground state (22 atoms, 80 k-points, 270-point k-mesh for the density and further k-points of its own for the field's response): 3.6 min on 16 vCPUs (AMD EPYC).", "phonopy, phonon spectrum and thermal properties from given force constants (22 atoms): 7 s on 4 vCPUs (AMD EPYC).", "phonopy, phonon density of states from given force constants (22 atoms): 4 s on 4 vCPUs (AMD EPYC).", "phonopy, phonon dispersion from given force constants (22 atoms): 2 s on 4 vCPUs (AMD EPYC).", "Together these used 84 vCPU-hours."]}}